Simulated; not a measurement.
{"formula": "C18H4F4N4S4", "space_group": "P-1", "property": "spin–orbit splittings at the band edges", "method": {"name": "r²SCAN with spin–orbit coupling", "program": "dft", "known_error": "In our tests on 11 semiconductors with no atom heavier than tellurium, r²SCAN's split-off energies were typically 5% under the measured ones (in Carrier and Wei, arXiv:cond-mat/0403409), while its gaps are usually too narrow, and its spin splittings have had only one test against measurement (Sakano et al., arXiv:1205.3005)."}, "notes": ["The bands, and so the gap, were made self-consistent with spin–orbit coupling, with no atom moved.", "The crystal has an inversion, which with time reversal keeps every level twofold, so no band's spins are split.", "Coordinates of k are in the reciprocal axes of the conventional cell."], "caution": "The crystal's structure or ground state is in some doubt; see the notes after the results.", "structure": {"cell": {"a": 4.291, "b": 6.5, "c": 14.861, "alpha": 82.45, "beta": 91.92, "gamma": 77.38}, "sites": [["C", "2i", 0.0483, 0.0135, 0.1245], ["C", "2i", 0.0619, 0.6133, 0.8581], ["C", "2i", 0.0882, 0.2217, 0.0992], ["C", "2i", 0.0853, 0.469, 0.4648], ["C", "2i", 0.1401, 0.0327, 0.8068], ["C", "2i", 0.2546, 0.6554, 0.7863], ["C", "2i", 0.2909, 0.8676, 0.76], ["C", "2i", 0.3998, 0.2434, 0.3526], ["C", "2i", 0.4307, 0.4576, 0.3254], ["H", "2i", 0.0303, 0.4538, 0.8793], ["H", "2i", 0.177, 0.1918, 0.7873], ["N", "2i", 0.4011, 0.4929, 0.7421], ["N", "2i", 0.4685, 0.9144, 0.6891], ["S", "2i", 0.179, 0.2026, 0.4471], ["S", "2i", 0.229, 0.6492, 0.3881], ["F", "2i", 0.2032, 0.8611, 0.0794], ["F", "2i", 0.2801, 0.2541, 0.0324]], "relaxed_in": "r²SCAN+rVV10", "starting_structure": "a measured one from the Crystallography Open Database"}, "values": {"r²SCAN_gap_without_the_coupling_eV": 1.24, "r²SCAN_gap_with_the_coupling_eV": 1.24, "valence_top_at": "zone-boundary point k = (0.5, 0.5, 0)", "conduction_bottom_at": "zone-boundary point k = (0, 0.5, 0)", "valence_spin_splitting_meV": 0, "valence_spin_splitting_coefficient_α_eV_Å": 0, "conduction_spin_splitting_meV": 0, "conduction_spin_splitting_coefficient_α_eV_Å": 0}, "ground_state": {"method": "r²SCAN+rVV10", "program": "dft", "energy_above_hull_meV_per_atom": 302, "magnetic_order": "none"}, "notes_on_the_results": {"notes": ["Without the coupling, neither edge is a threefold level that lies clear of the other bands, so no split-off energy is given.", "The remaining notes are on the crystal's structure and ground state.", "Its cell's a ends 11% longer than in the measured structure from which it began, which is beyond the usual error.", "In our tests on crystals of molecules, so narrow a gap in r²SCAN+rVV10 was typically 25 to 40% narrower than HSE06's, which may itself be too narrow."]}, "run_times": {"this_property": ["r²SCAN single point, 2 runs (34 atoms): 7 s (24 k-points) and 14 s (108 k-points) on 16 vCPUs (AMD EPYC).", "r²SCAN single point with band energies, 2 runs (34 atoms, 24 k-points): 13 s (bands at 67 k-points) and 16 s (bands at 104 k-points) on 16 vCPUs (AMD EPYC).", "r²SCAN+SOC single point with band energies (34 atoms, 24 k-points, with a search for the band edges over many further k-points): 21 s on 16 vCPUs (AMD EPYC).", "Together these used 19 vCPU-minutes."]}}